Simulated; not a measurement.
{"formula": "Na2LiB5P2O14", "space_group": "P2_1/m", "property": "band gap under pressure", "method": {"name": "r²SCAN, from cells of slightly less and more volume with the shape and atoms relaxed, at 0 K", "program": "dft", "known_error": "In our tests of r²SCAN on nine mostly stiff crystals without moments, the gap's dE/d ln V was on average 1.0 eV from the measured one and its dE/dP 7 meV per GPa, though a soft crystal's error per GPa can be many times that."}, "notes": ["The remaining notes are on the crystal's structure and ground state.", "The gap in r²SCAN is typically 20 to 30% too narrow, by our tests."], "caution": "Some of these results are doubtful; see the notes after them.", "values": {"gap_slope_with_pressure_meV_per_GPa": 29.8, "gap_slope_with_log_volume_eV": -1.65, "least_direct_gap_slope_with_log_volume_eV": -1.65, "hydrostatic_bulk_modulus_GPa": 55.4}, "structure": {"cell": {"a": 8.214, "b": 9.209, "c": 8.348, "beta": 115.82}, "sites": [["Na", "2e", 0.1038, 0.25, 0.0366], ["Na", "2e", 0.3399, 0.25, 0.4615], ["Li", "2e", 0.5148, 0.25, 0.2156], ["B", "2e", 0.1094, 0.25, 0.6989], ["B", "2e", 0.4475, 0.25, 0.8491], ["B", "2e", 0.7658, 0.25, 0.0443], ["B", "2e", 0.7787, 0.25, 0.596], ["B", "2e", 0.9154, 0.25, 0.3833], ["P", "4f", 0.3479, 0.5575, 0.2281], ["O", "2e", 0.0887, 0.25, 0.5248], ["O", "2e", 0.2717, 0.25, 0.8428], ["O", "2e", 0.5864, 0.25, 0.0277], ["O", "2e", 0.766, 0.25, 0.4156], ["O", "2e", 0.911, 0.25, 0.2198], ["O", "2e", 0.9617, 0.25, 0.7316], ["O", "4f", 0.202, 0.6185, 0.0495], ["O", "4f", 0.317, 0.618, 0.387], ["O", "4f", 0.3453, 0.1045, 0.2327], ["O", "4f", 0.4659, 0.1184, 0.7482]], "relaxed_in": "r²SCAN", "starting_structure": "a calculated one from the Materials Project"}, "ground_state": {"method": "r²SCAN", "program": "dft", "energy_above_hull_meV_per_atom": 0, "band_gap_eV": 6.12, "magnetic_order": "none"}, "notes_on_the_results": {"notes": ["With 2% less and more volume (steps of 0.02 in ln V), and the shape and atoms relaxed, the pressure changes by +1.17 and −1.05 GPa, which is a bulk modulus of 55.4 GPa. Each 1% of volume changes a by 0.32%, b by 0.40% and c by 0.27%, and the angles too.", "The r²SCAN gap changes by +31 meV when squeezed and by −35 meV when stretched, so dE/d ln V is −1.65 eV and dE/dP is 29.8 meV per GPa.", "The gap stays direct, so the least direct gap has nearly the same slope.", "Its elastic constants didn't settle whether the structure is mechanically stable, and these results are for it with its symmetry kept."]}, "run_times": {"this_property": ["r²SCAN relaxation in a fixed cell, 7 runs (48 atoms, 72 k-points): from 32 s (2 steps) to 71 s (6 steps) on 16 vCPUs (AMD EPYC), summing to 5.6 min.", "r²SCAN single point with band energies, 3 runs (48 atoms, 16 k-points): from 12 s (bands at 32 k-points) to 14 s (bands at 26 k-points) on 16 vCPUs (AMD EPYC), summing to 39 s.", "Together these used 1.7 vCPU-hours."]}}